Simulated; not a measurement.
{"formula": "La2WO6", "space_group": "P2_12_12_1", "property": "band gap under pressure", "method": {"name": "r²SCAN, from cells of slightly less and more volume with the shape and atoms relaxed, at 0 K", "program": "dft", "known_error": "In our tests of r²SCAN on nine mostly stiff crystals without moments, the gap's dE/d ln V was on average 1.0 eV from the measured one and its dE/dP 7 meV per GPa, though a soft crystal's error per GPa can be many times that."}, "notes": ["The slopes leave out spin–orbit coupling, which can change them.", "The remaining notes are on the crystal's structure and ground state.", "In a wide-gap oxide of Ti, V, Nb, Ta, Mo or W, the gap in r²SCAN is typically 0 to 15% below the measured edge of absorption, by our tests."], "caution": "Some of these results are doubtful; see the notes after them.", "values": {"gap_slope_with_pressure_meV_per_GPa": 2.7, "gap_slope_with_log_volume_eV": -0.34, "least_direct_gap_slope_with_log_volume_eV": -0.55, "hydrostatic_bulk_modulus_GPa": 128}, "structure": {"cell": {"a": 7.517, "b": 10.39, "c": 12.809}, "sites": [["La", "4a", 0.02, 0.2229, 0.4131], ["La", "4a", 0.0676, 0.0844, 0.9154], ["La", "4a", 0.2367, 0.0476, 0.1739], ["La", "4a", 0.2387, 0.5544, 0.3657], ["W", "4a", 0.0353, 0.3778, 0.1308], ["W", "4a", 0.051, 0.7287, 0.819], ["O", "4a", 0.0011, 0.2928, 0.8162], ["O", "4a", 0.0227, 0.5576, 0.7701], ["O", "4a", 0.0256, 0.2033, 0.081], ["O", "4a", 0.0286, 0.9433, 0.0704], ["O", "4a", 0.0496, 0.5451, 0.2069], ["O", "4a", 0.0986, 0.9474, 0.4814], ["O", "4a", 0.1514, 0.2485, 0.6107], ["O", "4a", 0.1746, 0.6571, 0.9351], ["O", "4a", 0.1747, 0.3042, 0.2485], ["O", "4a", 0.1768, 0.8821, 0.8505], ["O", "4a", 0.1788, 0.8518, 0.2943], ["O", "4a", 0.2509, 0.5897, 0.5556]], "relaxed_in": "r²SCAN", "starting_structure": "a calculated one from the Materials Project"}, "ground_state": {"method": "r²SCAN", "program": "dft", "energy_above_hull_meV_per_atom": 7, "band_gap_eV": 3.72, "band_gap_with_spin_orbit_eV": 3.63, "magnetic_order": "none"}, "notes_on_the_results": {"notes": ["With 2% less and more volume (steps of 0.02 in ln V), and the shape and atoms relaxed, the pressure changes by +2.70 and −2.41 GPa, which is a bulk modulus of 128 GPa. Each 1% of volume changes a by 0.24%, b by 0.52% and c by 0.24%.", "The r²SCAN gap changes by +4 meV when squeezed and by −9 meV when stretched, so dE/d ln V is −0.34 eV and dE/dP is 2.7 meV per GPa. The two sides differ, so that slope is rough.", "The least direct gap changes by +8 meV when squeezed and by −14 meV when stretched, so its dE/d ln V is −0.55 eV and its dE/dP is 4.3 meV per GPa. The two sides differ, so that slope is rough.", "A slope of under 1 eV in the volume is within the method's error, so even its sign is unsure.", "The remaining notes are on the crystal's structure and ground state.", "The crystal lies 7 meV per atom above another structure of this formula, one from the Materials Project in space group P2_12_12_1 too but with its atoms arranged differently."]}, "run_times": {"this_property": ["r²SCAN relaxation in a fixed cell, 8 runs (72 atoms, 54 k-points): from 1.9 min (3 steps) to 4.6 min (7 steps) on 16 vCPUs (AMD EPYC), summing to 26 min.", "r²SCAN single point with band energies, 3 runs (72 atoms, 12 k-points): from 60 s (bands at 25 k-points) to 69 s (bands at 24 k-points) on 16 vCPUs (AMD EPYC), summing to 3.3 min.", "Together these used 7.9 vCPU-hours."]}}